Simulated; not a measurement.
{"formula": "Rb3Ac3PuO8", "space_group": "R-3m", "property": "relaxed structure and formation energy", "method": {"name": "r²SCAN", "program": "dft", "known_error": "On compounds of Pa to Cm in our tests, with or without rVV10, it missed over 50 measured formation enthalpies by 0.07 to 0.08 eV per atom and 147 volumes by 2.2% on average."}, "notes": ["A learned potential took the relaxation's first steps, and DFT finished it. No distortion of lower symmetry was looked for, except any that an order of spins or orbitals brings, so the crystal may be unstable against one.", "The values with spin–orbit coupling rest on a further run, with no atom moved and the spins started along c. All the others leave it out. With Pa to Cm we haven't tested the coupling's effect on the formation energy against measurement, and it can differ much between functionals and between programs.", "The hull is built from a list of measured and predicted phases of these elements, in the same method. Most of those were relaxed by a learned potential and then loosely by DFT, which in a few left the potential's cell as it was.", "In our tests the cohesive energies of Th to Cm missed by up to 1 eV per atom.", "The density takes Pu's mass number as 244.", "A label such as O1 counts that element's sites, in the structure's order.", "The formation energy is relative to bcc Rb, fcc Ac, distorted δ-Pu (not its usual form, antiferromagnetic in r²SCAN, unlike the real metal) and O₂ molecules.", "Our list of phases has no other structure of this formula, so none was compared.", "A partly filled 5f shell has several states in r²SCAN, and a calculation can end in one that is up to 0.1 eV per atom above the lowest, with another gap and another ranking of the magnetic orders.", "The moments on plutonium are the spins alone, without the orbital moment, which opposes the spin and is usually as large or larger. The real moments on plutonium, and their order, may be quite different, or they may vanish.", "Actinium and plutonium have no stable isotopes, so this crystal is radioactive.", "With spin–orbit coupling a gap in r²SCAN is usually too narrow, so it needn't be nearer the real one than the gap without.", "r²SCAN can choose the wrong magnetic order, or give one to a crystal that really has none."], "caution": "Some of these results are doubtful; see the notes after them.", "structure": {"cell": {"a": 7.581, "c": 19.786}, "sites": [["Rb", "9d", 0.5, 0, 0.5], ["Ac", "9e", 0.5, 0, 0], ["Pu", "3a", 0, 0, 0], ["O", "6c", 0, 0, 0.2716], ["O", "18h", 0.1508, 0.8492, 0.0564]], "relaxed_in": "r²SCAN", "before_relaxation": {"source": "a calculated one from the Alexandria database", "space_group": "R-3m", "cell": {"a": 7.602, "c": 20.013}, "sites": [["Rb", "9d", 0.5, 0, 0.5], ["Ac", "9e", 0.5, 0, 0], ["Pu", "3a", 0, 0, 0], ["O", "6c", 0, 0, 0.2725], ["O", "18h", 0.1506, 0.8494, 0.0559]]}}, "values": {"formation_energy_eV_per_atom": -2.887, "energy_above_hull_meV_per_atom": 36, "cohesive_energy_eV_per_atom": 5.47, "band_gap_eV": 1.24, "gap_is_direct": false, "least_direct_gap_eV": 1.32, "density_g_per_cm3": 6.62, "volume_Å3_per_atom": 21.88, "magnetic_order": "ferromagnetic", "kind_of_order_is_decided_in_this_method": false, "net_moment_μB_per_formula_unit": 4.0, "formation_energy_with_spin_orbit_eV_per_atom": -2.895, "band_gap_with_spin_orbit_eV": 1.03, "dimensions_of_bonding": 3, "is_polar": false, "nearest_neighbours_Å": {"Pu–O": 2.27, "Ac–O": 2.51, "Rb–O": 3.02}, "neighbours": {"Rb": "6 O at 3.02 Å", "Ac": "6 O (2 at 2.51 and 4 at 2.56 Å) [AcO₆ octahedron, angles 71 to 109°]", "Pu": "6 O at 2.27 Å [PuO₆ octahedron, angles 82 to 98°]", "O1": "3 Ac at 2.51 Å and 3 Rb at 3.02 Å", "O2": "1 Pu at 2.27 Å, 2 Ac at 2.56 Å and 2 Rb at 3.02 Å"}, "shortest_distances_of_other_pairs_Å": {"Rb–Rb": 3.79, "Ac–Ac": 3.79, "Ac–Pu": 3.79, "Rb–Ac": 3.96, "Rb–Pu": 3.96}, "lowest_mixture_of_other_formulas": [{"formula": "Rb2PuO3", "space_group": "C2/m", "share_of_atoms": 0.4, "formation_energy_eV_per_atom": -2.475, "structure_is_by_analogy": true}, {"formula": "Ac2O3", "space_group": "P-3m1", "share_of_atoms": 0.333, "formation_energy_eV_per_atom": -3.6, "structure_is_from": "the Materials Project"}, {"formula": "RbAcO2", "space_group": "R-3m", "share_of_atoms": 0.267, "formation_energy_eV_per_atom": -2.748, "structure_is_by_analogy": true}], "energy_above_that_mixture_meV_per_atom": 36}, "notes_on_the_results": {"notes": ["Through its 6 O, Ac shares edges with 4 Ac and 2 Pu. Through its 6 O, Pu shares edges with 6 Ac. That count leaves out Rb.", "The magnetic order is undecided, since the lowest states are too close to rank with confidence.", "The gap depends on the order: in r²SCAN and on the same k-points, another state, with opposed spins and no net moment, has a gap that is 0.11 eV wider.", "A distortion to a lower symmetry shifts atoms by up to 0.01 Å, which is averaged out in the structure that is given.", "The band gap is indirect, from Γ to the zone-boundary point k = (0.5, 0, 0.5). Both edges of the gap belong to the majority spin. The least direct gap within one spin lies at a point near k = (0, 0.39, 0.44). r²SCAN puts the filled 5f levels of plutonium too high and the empty ones too low, so the real gap may be much wider than r²SCAN's, as it was by 1.5 to 2 eV in our tests of three dioxides. Here k is in the reciprocal axes of the conventional cell.", "A run with spin–orbit coupling can settle in several states, so it was started both afresh and from the saved density of a run without the coupling. The start from the density gives the values with the coupling, since it ended 55 meV per Pu atom below the fresh start, which had a gap of 1.35 eV. These starts can't rule out a still lower state. Each run that read the density was on the DFT code, and its time includes a repeat of the run that saved it."]}, "run_times": {"relaxation_and_ground_state": ["The learned potential PET-OMat, first guess at the structure, which DFT may not use (15 atoms): 8 s on 4 vCPUs (Intel Xeon).", "r²SCAN single point, 4 runs (15 atoms, spin-polarised): from 41 s (3×3×3 k-mesh, light settings) to 2.0 min (3×3×3 k-mesh) on 4 vCPUs (Intel Xeon), summing to 5.4 min.", "r²SCAN single point, 8 runs (spin-polarised): from 45 s (30 atoms, 25 k-points, light settings) to 2.6 min (30 atoms, 64 k-points) on 16 vCPUs (Intel Xeon), summing to 11 min.", "r²SCAN relaxation, 2 runs (spin-polarised): 86 s (15 atoms, 3×3×3 k-mesh, 6 steps) and 2.9 min (30 atoms, 18 k-points, 7 steps) on 16 vCPUs (Intel Xeon).", "r²SCAN single point with band energies, 3 runs (15 atoms, spin-polarised): from 48 s (24 k-points, bands at 14 k-points) to 1.9 min (5×5×5 k-mesh, bands at 76 k-points) on 16 vCPUs (Intel Xeon), summing to 4.4 min.", "r²SCAN+SOC single point with band energies, 2 runs (15 atoms, 24 k-points): 3.1 min (bands at 14 k-points) and 19 min (with a search for the band edges over many further k-points) on 16 vCPUs (Intel Xeon).", "r²SCAN+SOC single point with band energies, 2 runs (15 atoms, 24 k-points): 7.9 min (bands at 14 k-points) and 80 min (with a search for the band edges over many further k-points) on 4 vCPUs (Intel Xeon).", "Together these used 17 vCPU-hours."]}}